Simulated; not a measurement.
{"material": "amorphous SiO₂/largely crystalline HfO₂ with an oxide layer of 50% Sc and 50% Tc", "family": "dipole layers between amorphous silica and largely crystalline hafnia", "design": {"dopant": "Sc", "codopant": "Tc", "share": 50}, "added_cations_1e14_per_cm2": {"Sc": 3.63, "Tc": 3.63}, "method": "Learned potentials made this structure. NEP89 quenched the two films, and PET-MAD relaxed them, and then, with every mass set to 25 u, melted the middle of the stack at 5000 K, held it at 3200 K for 4.5 ps, cooled it to 1400 K in 9 ps and then to 100 K, and relaxed it. r²SCAN in our DFT code at 500 eV (PAW, Γ point, dipole correction) then relaxed it for up to 12 steps, towards 0.12 eV/Å. Atoms tagged 0 stayed where the potentials put them, and those tagged 2 moved as one body. The undoped stacks' and crystalline oxides' values were calculated beforehand in our DFT code, with the same PAW files. A threshold shift is the vacuum step of a blank, which is the same stack with a layer of HfO₂, less this stack's. Each film's order is measured by the strongest Bragg peak of its outermost 12 cations, which is 1 in a perfect crystal. With only that many atoms, even a glass has a sizeable peak by chance. They are mostly atoms that are held during the melt, so either film can be less ordered nearer the layer. A cell counts only if a chain of bonds to oxygen joins the silica to the hafnia. By our own rule, a bond is within 1.25 times the sum of two covalent radii, or 3.1 Å for Ag, Cd, Hg, Tl, Pb, Bi and Po. This test wasn't applied to the blank's cells, or to those of the check against measurements. In trials with Tc alone, no chain of bonds joined the silica to the hafnia in 8 of 11 cells. The shift of such a cell is that of two separate faces with the oxide between them, and not of a bonded gate stack.", "check_against_measurements": {"summary": "This method missed its check against measured shifts twice. At first, against the stack with no layer, only three of La, Al, Y, Mg and Sc had the right sign, where four were asked. The blank was brought in after that, and Ti, Ta, Sr and three lanthanides were tried, the last with Y standing in for them in the melt. Differences between layers were then 0.32 V off (root mean square), where 0.25 was allowed and predicting no change gives 0.44. Against the blank, ten of the 11 shifts were too negative, and two of the three measured as positive weren't reproduced. The most negative shift was about twice the largest reported for it, and for the four new elements with negative measured shifts, differences were no better than predicting none. So the check supports a large change's direction, and not its size. Most measured doses are unknown, and two values are inferred from abstracts. The other elements, and the gap, thickness and energy, are unchecked.", "properties": {"threshold shift": {"bar": "missed, with differences between layers 0.32 V off, where 0.25 was allowed and predicting no change gives 0.44, and two of three measured positive shifts not reproduced", "least_change_taken_as_resolved": "0.75 V"}}}, "limits": "There is no silicon channel, gate metal or fixed charge, and the layer was put at the interface by hand. The potentials have no explicit long-range electrostatics. PET-MAD's energies favour large dipoles more than r²SCAN's do, so it probably exaggerates differences between layers. The slab's free faces can set its gap. The melt's height is fixed by an assumed volume for each oxide, which the added thickness mostly repeats.", "zero_of_the_shifts": "The blank only adds HfO₂ to HfO₂, which should shift nothing, yet its vacuum step lies 0.26 ± 0.05 V from that of the stack with no layer, for an unknown cause. So the zero of these shifts is unsure by about that much, and those from the blank were mostly more negative than the measured ones.", "cells": 96, "threshold_shift_V": {"mean": -0.256, "standard_error": 0.091}, "added_thickness_angstrom": {"mean": 4.008, "standard_error": 0.03}, "slab_gap_r2SCAN_plus_HSE06_opening_eV": {"mean": 2.012, "standard_error": 0.058}, "energy_per_cation_from_crystalline_oxide_eV": {"mean": 0.051, "standard_error": 0.046}, "single_cells_shifts_V": [-1.39, -0.12, -0.69, -0.3, 0.17, -0.5, -0.53, -1.67, -0.44, 1.29, -0.33, -1.68, -0.47, -1.36, -0.67, 0.2, 0.41, 0.01, 1.27, -1.52, -0.28, -0.09, -0.55, -0.23, -0.37, -1.07, -1.21, -0.77, 0.14, 0.74, 0.82, -1.44, 0.81, -0.38, 1.04, -0.38, 1.84, -0.82, -0.55, -0.56, -1.54, 0.05, -0.21, -0.6, -0.13, 0.42, 0.14, -1.86, -0.55, 1.03, -0.51, -0.5, -0.51, 1.02, 2.15, 0.46, -0.93, -0.59, 1.22, -1.51, 0.88, 0.46, -1.07, -1.29, -0.05, -1.59, -1.68, -1.25, 0.47, 0.2, 0.07, -0.27, -1.49, -0.95, -1.52, 0.26, -2.21, 0.07, 1.0, 0.09, 0.72, -0.57, -0.0, 0.02, 0.07, 0.38, 1.37, 0.08, -0.03, 0.22, -0.87, -0.61, -0.41, 1.57, -1.18, -0.89], "report": "Means over 96 cells, each ± its standard error. Learned potentials melted, quenched and relaxed them, and r²SCAN relaxed their middles further.\nLeft out: 23 because the gap was under 0.2 eV; 9 because no chain of bonds joined the silica to the hafnia.\nThreshold shift from the blank: −0.26 ± 0.09 V. Single cells scatter by 0.89 V, with quartiles of −0.83, −0.31 and +0.21 V.\nThat is a dipole of −0.09 ± 0.03 D for each added cation, counted positive where the hafnia's side is positive.\nFrom the stack with no layer, the shift would be +0.00 ± 0.10 V. The check against measurements didn't settle which zero is better.\nFormal ionic charges on the same atoms, with no electronic screening, would give +0.34 ± 0.46 V from the blank.\nIn 4 of the cells, HSE06 at fixed atoms moves the shift by −0.08 ± 0.04 V. That isn't included.\nMeasured with Sc alone, in other stacks: −0.05 V for a whole film of its oxide, with fixed charge taken out (Adachi et al., ECS Transactions 11(4), 157, 2007).\nNo measured shift was compared for Tc.\nSc: effective coordination number 4.8, with Sc–O bonds of 2.06 Å. Of its oxygens, 24% also bind Si and 57% Hf. Its depths have a standard deviation of 2.7 Å.\nTc: effective coordination number 4.0, with Tc–O bonds of 1.73 Å. Of its oxygens, 7% also bind Si and 38% Hf. Its depths have a standard deviation of 1.6 Å.\nAgainst the stack with no layer, Si–O–Si bridges change by +0.9 ± 0.2 a cell, and oxygens on just one Si by −1.7 ± 0.4. Against the blank, whose HfO₂ itself opens about two bridges, they change by +2.9 ± 0.2 and −5.8 ± 0.4.\nCells with an O–O bond: 2.\nIn 28 of the 96 cells in the mean, cutting 3 bonds or fewer would part the two films. The other 68 have a mean shift of −0.26 ± 0.11 V.\nThe outermost cations' strongest Bragg peak has a median of 1.00 in the hafnia and 0.58 in the silica.\nThickness added to the stack with no layer: +4.01 ± 0.03 Å. The melt was held 3.97 Å taller, by an assumed 54.7 Å³ for each added cation with its oxygen, so this thickness mostly repeats an input.\nGap of the whole slab: 2.01 ± 0.06 eV, against 5.08 in the blank. It is r²SCAN's mean of 1.09 eV, plus the 0.92 eV that HSE06 adds in 4 of the cells.\nIn r²SCAN the highest filled state lies 94% on O, with 48% in the two unmelted outer layers. In r²SCAN the lowest empty state lies 50% on Tc, 47% on O, with 0% in the two unmelted outer layers. A state's shares are as our DFT code divides it among the atoms, and another division would give other shares.\nEnergy to take in a cation from Sc₂O₃ (space group 206, relaxed in r²SCAN in VASP) and Tc₂O₇ (space group 61, at its PBEsol structure): +0.05 ± 0.05 eV. It includes what the fast quench leaves in the glass.\nIn trials with Tc alone, no chain of bonds joined the silica to the hafnia in 8 of 11 cells. The shift of such a cell is that of two separate faces with the oxide between them, and not of a bonded gate stack.\nr²SCAN's root mean square force on the melted atoms was 0.28 eV/Å before it relaxed them. The largest force left in a cell has a median of 0.12 eV/Å, and is at most 7.04.", "run_times": ["melt and quench of 2 cells with the learned potential PET-MAD, 64 runs (172 atoms): 2,296 to 7,483 s each on 4 vCPUs (AMD EPYC, Intel Xeon).", "r²SCAN relaxation in our DFT code, 128 runs (172 atoms): 174 to 1,281 s each on 16 vCPUs (AMD EPYC, Intel Xeon).", "HSE06 single point in our DFT code, 4 runs (172 atoms): 741 to 2,002 s each on 16 vCPUs (AMD EPYC, Intel Xeon)."]}